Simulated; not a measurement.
{"formula": "Fe2CrAl", "space_group": "Fm-3m", "property": "orbital make-up of the electronic states", "method": {"name": "r²SCAN, with Löwdin's projections of the states", "program": "our DFT code", "known_error": "In our tests on 61 crystals, our DFT code and VASP agreed within 0.05 eV on a centre and 1 point on a share nine times in ten, but another choice of orbitals often changes a share by 10 to 60% of itself, and typically moves a centre by 0.1 eV, or by 0.3 for an early metal's d and 0.7 for a metal's p."}, "notes": ["Our DFT code projects the states on free atoms' orbitals, made orthogonal by Löwdin's method, and our own script averages over energy, so counts and shares are approximate.", "A shell's centre is the mean energy of the middle 80% of its filled states, over all its element's atoms, and its marks are the means around their 10% and 90% points. Its count includes its share of the bonds, so a formally empty shell has one too.", "Energies are from the Fermi level, and states are counted down to −12 eV, or −17 for Cr 3d and Al 3p. A shell may have gaps between its marks, so its centre is a mean and needn't be a level. Weight in a distant band can pull a mark far out, and the centre too.", "Densities of states are of both spins, and are converged to about 5%, except beside narrow peaks and in dips. Those at the Fermi level are averaged over about 0.1 eV, so beside a steep edge they take in its tail.", "The rest of the states lies in shells that aren't named, such as most elements' outer s, or in no orbital, as between the atoms. Most metals' empty p shells aren't projected on, so their neighbours' counts and shares take in part of that weight.", "The remaining notes are on the crystal's structure and ground state.", "r²SCAN puts the magnetic metals Cr, Fe and Co too low in energy beside many of their compounds, so one that has been made can seem unstable, most of all where that element is among its competing phases.", "r²SCAN can give a metal moments that are too large, or that the real one lacks, and can choose the wrong order."], "caution": "The crystal's structure or ground state is in some doubt; see the notes after the results.", "structure": {"cell": {"a": 5.778}, "sites": [["Fe", "8c", 0.25, 0.25, 0.25], ["Cr", "4a", 0, 0, 0], ["Al", "4b", 0.5, 0.5, 0.5]], "relaxed_in": "r²SCAN", "starting_structure": "a calculated one from the Materials Project"}, "values": {"filled_shells": {"Fe 3d": {"electrons_per_atom": 6.8, "centre_eV": -2.69, "lower_mark_eV": -4.5, "upper_mark_eV": -0.9}, "Cr 3d": {"electrons_per_atom": 5.2, "centre_eV": -2.14, "lower_mark_eV": -4.6, "upper_mark_eV": -0.6}, "Al 3p": {"electrons_per_atom": 2.7, "centre_eV": -3.65, "lower_mark_eV": -6.3, "upper_mark_eV": -1.2}}, "states_at_the_fermi_level_per_eV_per_atom": 0.6, "mean_states_per_eV_per_atom_in_ranges_from_the_fermi_level": {"−1.5 to 0 eV": 0.96, "−0.3 to 0 eV": 0.61, "0 to 0.3 eV": 0.72, "0 to 1.5 eV": 0.95}, "shares_at_the_fermi_level_percent": {"Fe 3d": 55, "Cr 3d": 30, "Al 3p": 8, "the rest": 7}, "states_at_the_fermi_level_per_eV_per_atom_of_its_element": {"Fe 3d": 0.66, "Cr 3d": 0.73, "Al 3p": 0.18}}, "ground_state": {"method": "r²SCAN", "program": "our DFT code", "energy_above_hull_meV_per_atom": 176, "magnetic_order": "antiferromagnetic"}, "notes_on_the_results": {"notes": ["Within 1.5 eV of the Fermi level the density of states, per eV and atom and averaged over about 0.1 eV, is highest (2.02) at the upper end of that range. Within 1.5 eV of the Fermi level it is lowest (0.55) at −0.30 eV.", "The remaining notes are on the crystal's structure and ground state.", "In its magnetic order, a distortion strains the crystal by up to 0.6% and shifts atoms by up to 0.06 Å, which is averaged out in the structure that is given."]}, "run_times": {"this_property": ["Our DFT code, r²SCAN single point with density of states (8 atoms, 486 k-points, 3,072-point k-mesh for the density of states, spin-polarised): 73 s on 16 vCPUs (AMD EPYC)."]}}